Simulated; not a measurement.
{"formula": "BaCu2GeS4", "space_group": "P3_121", "property": "point defect", "of": {"defect": "S vacancy", "site": ["S", "6c", 0.0461, 0.5306, 0.0528]}, "method": {"name": "r²SCAN supercell at one k-point, searched from several starting structures in PBEsol, corrected for its size, and set against HSE06's band edges", "program": "VASP 6.6.1, with our DFT code for the band edges and the permittivity, and pydefect 0.10.1 for the correction", "known_error": "Seven anion vacancies' levels were 0.6 eV from measured ones on average; formation energies were 0.5 eV off for Schottky and Frenkel pairs, nearly all in halides, and a like calculation of neutral oxygen vacancies was 0.8 eV off."}, "notes": ["The remaining notes are on the crystal's structure and ground state.", "A measured crystal that otherwise matches it is reported with a distortion to a lower symmetry, which the calculated one lacks.", "r²SCAN puts Cu's and Ag's filled d levels too high, so such a compound's gap is typically 0.6 to 1.1 eV too narrow, and can close."], "caution": "Some of these results are doubtful; see the notes after them.", "values": {"host_band_gap_eV": 2.39, "stable_charges": null, "transition_levels": null, "formation_energy_with_fermi_level_at_valence_band_top_eV": {"0": 1.23}, "formation_energy_with_fermi_level_in_mid_gap_eV": 1.23, "growth_for_these_energies": {"favours_the_defect": "most", "chemical_potentials_from_elements_at_0_K_eV": {"S": -0.87}, "in_equilibrium_with": ["elemental Cu", "elemental Ge", "solid Ba₂GeS₄ (structure by analogy)"]}, "opposite_growth": {"chemical_potentials_from_elements_at_0_K_eV": {"S": -0.62}, "in_equilibrium_with": ["solid Ba₂GeS₄ (structure by analogy)", "solid Cu₃GeS₄ from Alexandria", "solid BaCu₃S₃ from Alexandria"], "adds_to_formation_energy_eV": 0.25}}, "structure": {"cell": {"a": 6.229, "c": 15.446}, "sites": [["Ba", "3a", 0.4318, 0, "1/3"], ["Cu", "6c", 0.0684, 0.4218, 0.4221], ["Ge", "3b", 0.2886, 0, "5/6"], ["S", "6c", 0.0461, 0.5306, 0.0528], ["S", "6c", 0.0944, 0.7632, 0.498]], "relaxed_in": "r²SCAN", "starting_structure": "a measured one from the Crystallography Open Database"}, "ground_state": {"method": "r²SCAN", "program": "our DFT code", "energy_above_hull_meV_per_atom": 0, "magnetic_order": "none"}, "notes_on_the_results": {"notes": ["Charges from +2 to 0 were calculated, in a supercell of 72 atoms whose images lie 10.8 Å apart. There, at one mean-value k-point, away from Γ, VASP relaxed eight defect structures with PBEsol, and then, with r²SCAN, the best at each charge that the defect held. A relaxation stops, often at its first step in the second functional, once it is predicted to gain under 4 meV more in the first or 8 meV in the second, and that gain is counted. One that runs out of steps may have up to 50 meV left. The size correction (after Kumagai and Oba) uses a static permittivity of 10.3 to 10.4 by axis. Of two sites it is on the one that is lowest at a charge of +2, by 0.02 eV in PBEsol. Its other charges were started only there, and on another site its levels may differ.", "Aligned by the mean electrostatic potential, HSE06's valence-band top lies 0.67 eV below r²SCAN's, and its conduction-band bottom 0.24 eV above r²SCAN's, whose gap is 1.48 eV with the supercell's settings. Unless it is said below, a deep level stays put while those edges move, so its depth changes by that edge's shift.", "The defect came out neutral at every Fermi level, but that isn't settled, and it may well have a level in the gap. It isn't known whether the defect can turn positive.", "At a charge of 0, its nearest Ge (at first 2.24 Å away) moves about 0.4 Å inwards, and its 2 nearest Cu (at first 2.33 to 2.39 Å away) move about 0.5 Å outwards.", "At a charge of +2 it or the atoms near it can rearrange, but the best such structure that was found seems to miss being stable by 0.70 eV (which isn't settled) where it comes nearest: its nearest Ge (at first 2.24 Å away) moves about 0.05 Å outwards, and its 2 nearest Cu (at first 2.33 to 2.39 Å away) move about 0.55 Å outwards.", "No run was made at a negative charge, since the search stops where PBEsol shows no level of the defect's own for more electrons, so such a state isn't ruled out.", "This method gives each carrier all of its band edge's move from r²SCAN to HSE06, or none of it, though a carrier may really take a part. Carriers in a wide orbital are given all of it, which raises the calculated state by 1.3 eV at a charge of +2 and 0.7 eV at +1, and may be too much. So the energy at a charge of +2 or +1 turns on that, and isn't settled. That leaves the list of stable charges unsettled.", "A separate search, for the crystal's doping limits, found this defect lower, with a formation energy at the valence-band top of 5.47 eV at a charge of −2, though perhaps on another site. So a stable charge or a level may be missing or wrong here. The charge +1 would be stable if its energy weren't taken to move with the valence-band top from r²SCAN to HSE06. In our runs HSE06 gave about two thirds of such defects a positive charge, so any level near that band may be wrong, and +1 may be stable.", "These numbers aren't settled, and are only for information. The only charge that came out stable is 0. With the Fermi level at the valence-band top, the formation energy came out at 1.93 eV at a charge of +2 and 1.42 eV at +1.", "The remaining notes are on the crystal's structure and ground state.", "The crystal's relaxation began in space group P3_1 with 24 atoms in the primitive cell, and ended within 0.03 Å of the higher symmetry of space group P3_121."]}, "run_times": {"this_property": ["Our DFT code, r²SCAN single point (24 atoms, 36 k-points): 27 s on 4 vCPUs (Intel Xeon Platinum 8259CL).", "Our DFT code, HSE06 single point with band energies (24 atoms, 36 k-points, bands at 1 k-point): 4.3 min on 16 vCPUs (AMD EPYC).", "Our DFT code, r²SCAN single point with band energies (24 atoms, 50 k-points, bands at 4 k-points): 38 s on 4 vCPUs (Intel Xeon Platinum 8488C).", "Our DFT code, r²SCAN DFPT Γ-point phonons, permittivity and Born charges with their ground state (24 atoms, 50 k-points, further k-points of its own for the field's response): 4.0 min on 16 vCPUs (AMD EPYC).", "pydefect, finite-size charge corrections, 7 runs: 2 s each on 4 vCPUs (Intel Xeon), summing to 14 s.", "Its runs, timed or not, include those on the perfect crystal, and any on an element, but not those behind its hull of competing phases."]}}